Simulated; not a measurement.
{"formula": "Pd2Ge", "space_group": "P-62m", "property": "relaxed structure and ground state", "method": {"name": "r²SCANh", "program": "dft", "in_general": "The crystal is relaxed with density functional theory in a plane-wave PAW code, using r²SCANh, a hybrid of r²SCAN with a tenth of exact exchange, with spin. DFT starts from a learned potential's guess (PET-MAD or PET-OMat) where that lies near the starting structure, and from the starting structure too where the guess goes far. A few collinear magnetic orders are tried wherever a moment survives, and the relaxation keeps the starting symmetry unless such an order lowers it. All this is at 0 K, for perfectly ordered crystals, without zero-point energy, spin–orbit coupling, a Hubbard U or long-range dispersion forces. Here r²SCAN relaxes each crystal first and searches its magnetic orders. r²SCANh then relaxes it again on a coarser k-mesh, and its energy is corrected to the usual mesh by the change that r²SCAN shows between the two. That leaves an error of about 2 meV per atom in an insulator, and up to 20 in a metal. Where both functionals give a crystal no moments and a gap of over 0.15 eV, and r²SCAN shows that the coarser mesh displaces its structure, that is corrected in the same way."}, "notes": ["r²SCANh began from r²SCAN's result, and ran on a coarser k-mesh. Its energy is corrected to the usual mesh by the change that r²SCAN shows between the two, which in a metal leaves it uncertain by 5 to 20 meV per atom."], "structure": {"cell": {"a": 6.635, "c": 3.521}, "sites": [["Pd", "3f", 0.3922, 0, 0], ["Pd", "3g", 0.7317, 0, 0.5], ["Ge", "1a", 0, 0, 0], ["Ge", "2d", "1/3", "2/3", 0.5]], "relaxed_in": "r²SCANh", "starting_structure": "a calculated one from the Materials Project", "before_relaxation": {"space_group": "P-62m", "cell": {"a": 6.693, "c": 3.498}, "sites": [["Pd", "3f", 0.3936, 0, 0], ["Pd", "3g", 0.7334, 0, 0.5], ["Ge", "1a", 0, 0, 0], ["Ge", "2d", "1/3", "2/3", 0.5]]}}, "values": {"volume_Å3_per_atom": 14.92, "density_g_per_cm3": 10.59, "formation_energy_eV_per_atom": -0.592, "band_gap_eV": 0.0, "magnetic_order": "none"}, "notes_on_the_results": {"notes": ["Relaxed Pd₂Ge: space group P-62m, 9 atoms in the primitive cell, 14.92 Å³ per atom, 10.59 g/cm³", "Neighbours: Pd1 has 5 Ge (1 at 2.60 and 4 at 2.70 Å) and 6 Pd (2 at 2.86 and 4 at 2.90 Å). Pd2 has 4 Ge (2 at 2.46 and 2 at 2.50 Å) and 6 Pd (2 at 2.86 and 4 at 2.90 Å). Ge1 has 9 Pd (6 at 2.50 and 3 at 2.60 Å) [tricapped trigonal prism]. Ge2 has 9 Pd (3 at 2.46 and 6 at 2.70 Å). The shortest Ge–Ge distance is 3.52 Å.", "Formation energy: −0.592 eV per atom, from fcc Pd (space group Fm-3m, ferromagnetic in the lowest state that our search found in r²SCANh, unlike the real metal) and Ge (space group Fd-3m).", "Magnetism: no moments. No lower state with moments came from a search in r²SCAN, or from a start with high spins in r²SCANh.", "r²SCAN had relaxed the crystal to 15.05 Å³ per atom.", "Band gap (r²SCANh): none, so it is a metal."]}, "run_times": {"this_calculation": ["r²SCAN single point, 7 runs (9 atoms): from 8 s (112 k-points) to 34 s (112 k-points, spin-polarised) on 4 vCPUs, summing to 2.3 min.", "r²SCAN relaxation (9 atoms, 396 k-points, 4 steps): 9 s on 16 vCPUs (Intel Xeon).", "r²SCAN relaxation (9 atoms, 896 k-points, 4 steps): 39 s on 4 vCPUs (Intel Xeon 6975P-C).", "r²SCANh single point, 3 runs (9 atoms, 112 k-points): from 86 s to 2.8 min (spin-polarised) on 16 vCPUs (AMD EPYC), summing to 6.3 min.", "r²SCANh relaxation (9 atoms, 112 k-points, 5 steps): 2.7 min on 16 vCPUs (AMD EPYC).", "Together these used 2.6 vCPU-hours."]}}